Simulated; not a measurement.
{"formula": "CaCr2Al20", "space_group": "Fd-3m", "property": "surface energy and work function", "of": {"face": "(1 0 0)", "terminations": ["Ca (out of CaAl4), with 4 Al at 0.96 Å beneath it as cut", "2 Al, with 4 Al (out of CaAl4) at 0.70 Å and 2 Al at 1.40 Å beneath it as cut"]}, "method": {"name": "r²SCAN on a slab", "program": "dft", "known_error": "In our r²SCAN tests on four faces of Fe and Ni, work functions were 0.25 to 1.0 eV too low, and Fe's mean surface energy matched measurement; other magnets' are untested."}, "notes": ["The slab was started in the crystal's magnetic order, and no other was tried at the face.", "The surface stress is rough: in our test on one face of a metal, it went from 0.8 to 1.9 N/m with the mesh and the thickness.", "The moments are sizes, for each element's outermost atoms, however deep those lie. Each is within a sphere whose radius is about 0.4 of its atom's shortest bond, so a change in that bond at the face changes the value by that alone.", "The cut isn't flat, but goes round some atoms.", "The slab's two sides differ, so its energy and stress are their means, and any pair of numbers is in the order of the terminations.", "The slab is bare and stoichiometric. A learned potential (PET-OMat) chose its cut and starting positions, from which r²SCAN relaxed it, with its middle held. A reconstruction may have been missed, and no other thickness was tried.", "The remaining notes are on the crystal's structure and ground state.", "r²SCAN puts the magnetic metals Cr, Fe and Co too low in energy beside many of their compounds, so one that has been made can seem unstable, most of all where that element is among its competing phases.", "r²SCAN can give a metal moments that are too large, or that the real one lacks, and can choose the wrong order."], "values": {"mean_surface_energy_J_per_m2": 1.09, "work_function_eV": [3.57, 4.43], "mean_tensile_surface_stress_averaged_over_directions_N_per_m": 2.4, "outer_atoms_move_out_from_slab_middle_A": [{"Ca": -0.03}, {"Al": 0.0}], "moment_within_spheres_of_topmost_atoms_μB": [{"Cr": 2.44}, {"Cr": 1.42}], "their_moment_within_spheres_in_the_crystal_μB": [{"Cr": 1.71}, {"Cr": 1.71}]}, "structure": {"origin_choice": 2, "cell": {"a": 14.382}, "sites": [["Ca", "8a", 0.125, 0.125, 0.125], ["Cr", "16d", 0.5, 0.5, 0.5], ["Al", "16c", 0, 0, 0], ["Al", "48f", 0.4884, 0.125, 0.125], ["Al", "96g", 0.0584, 0.0584, 0.3262]], "relaxed_in": "r²SCAN", "starting_structure": "a calculated one from the Materials Project", "slab": {"atoms": 92, "thickness_A": 14.4, "surface_cell": {"a": 10.17, "b": 10.17, "gamma": 90.0}}}, "ground_state": {"method": "r²SCAN", "program": "dft", "energy_above_hull_meV_per_atom": 6, "magnetic_order": "ferromagnetic"}, "notes_on_the_results": {"notes": ["The cut breaks 36.7 Al–Al (2.70 to 3.08 Å), 9.7 Ca–Al (3.11 to 3.20 Å) and 5.8 Cr–Al (2.55 to 2.77 Å) bonds per nm², for the two new faces together.", "Another cut of this face gives 1.08 J/m², as the mean of its two sides."]}, "run_times": {"this_property": ["The learned potential PET-OMat, first guess at the structure, which DFT may not use (46 atoms): 10 s on 4 vCPUs (AMD EPYC).", "The learned potential PET-OMat, screening and relaxations of candidate slabs, 5 runs: from 8 s (at most 96 atoms) to 3.4 min (at most 200 atoms, 5 faces) on 16 vCPUs, summing to 8.2 min.", "r²SCAN relaxation in a fixed cell, 7 runs (spin-polarised, cell with vacuum): from 1.7 min (92 atoms, 16 k-points, 4 steps) to 9.0 min (138 atoms, 12 k-points, 5 steps) on 16 vCPUs (AMD EPYC), summing to 28 min.", "r²SCAN single point, 9 runs (spin-polarised): from 2.2 min (92 atoms, 36 k-points, cell with vacuum) to 11 min (138 atoms, 24 k-points, cell with vacuum) on 16 vCPUs (AMD EPYC), summing to 38 min.", "r²SCAN single point (138 atoms, 24 k-points, spin-polarised, cell with vacuum): 5.8 min on 32 vCPUs (AMD EPYC).", "Together these used 23 vCPU-hours.", "These runs were for 7 cuts of its faces together."]}}